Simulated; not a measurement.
{"formula": "Ag2InTeSe4", "space_group": "I-4m2", "property": "electric field gradients and quadrupole couplings", "method": {"name": "r²SCAN", "program": "dft", "known_error": "In our tests on 74 crystals, 83 quadrupole couplings of various elements lay typically 10% from the measured ones, and within 25% four times in five, though small ones can be far off."}, "notes": ["The gradients are for atoms at rest. Vzz is the tensor's principal value of largest size. A coupling is the size of eQVzz/h, for the isotope's tabulated quadrupole moment Q (Stone, IAEA, INDC(NDS)-0833, 2021). A site's number counts its element's sites in the structure's order.", "Spin–orbit coupling is left out, which can move the gradients at and beside In and Te. In our tests it moved some heavy elements' by next to nothing, and Bi's in Bi₂Se₃ by over half."], "structure": {"cell": {"a": 5.701, "c": 11.447}, "sites": [["Ag", "2a", 0, 0, 0], ["Ag", "2c", 0, 0.5, 0.25], ["In", "2b", 0, 0, 0.5], ["Te", "2d", 0, 0.5, 0.75], ["Se", "4e", 0, 0, 0.2557], ["Se", "4f", 0, 0.5, 0.5031]], "relaxed_in": "r²SCAN", "starting_structure": "a calculated one from the Alexandria database"}, "values": {"sites": {"Ag1": {"Vzz_1e21_V_per_m2": 2.65, "asymmetry": 0.0}, "Ag2": {"Vzz_1e21_V_per_m2": 3.96, "asymmetry": 0.0}, "In": {"Vzz_1e21_V_per_m2": -6.06, "asymmetry": 0.0, "Vzz_axis": "along c (towards a neighbouring Se)", "isotope": "115In", "quadrupole_coupling_size_MHz": 113, "highest_NQR_line_MHz": 18.9}, "Te": {"Vzz_1e21_V_per_m2": 26.9, "asymmetry": 0.0}, "Se1": {"Vzz_1e21_V_per_m2": 26.1, "asymmetry": 0.4}, "Se2": {"Vzz_1e21_V_per_m2": -11.6, "asymmetry": 0.69}}}, "ground_state": {"method": "r²SCAN", "program": "dft", "energy_above_hull_meV_per_atom": 65, "magnetic_order": "none"}, "notes_on_the_results": {"notes": ["By Löwdin's projections, In's p orbital along the axis of Vzz holds 0.54 electrons, and the two across it 0.51 each on average. These counts move charge from anions to cations, so they compare only between sites with like neighbours, and to about 0.03 electron. In our tests an imbalance of under 0.2 electron followed the gradient poorly.", "At Ag1, Ag2, Te, Se1 and Se2, a coarser mesh of k-points may change the gradient by up to a quarter, or by 0.04 × 10²¹ V/m² where it is small."]}, "run_times": {"this_property": ["r²SCAN single point with electric field gradients (8 atoms, 2,000 k-points): 18 s on 16 vCPUs (AMD EPYC).", "r²SCAN single point with electric field gradients (8 atoms, 1,024 k-points): 39 s on 4 vCPUs (AMD EPYC).", "r²SCAN single point (8 atoms, 432 k-points): 36 s on 4 vCPUs (Intel Xeon).", "Together these used 9.8 vCPU-minutes."]}}